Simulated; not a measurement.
{"formula": "LiY(CN2)2", "space_group": "Pbcn", "property": "electronic permittivity and Born charges", "method": {"name": "HSE06 perturbation theory, with the ions held, on the structure from r²SCAN", "program": "dft", "known_error": "In our tests of HSE06 on 19 crystals without moments, the electronic permittivity was typically 2% from the measured one, and at worst 35% too low."}, "notes": ["The indices and the reflectance, at normal incidence, hold well below the gap and above the vibrations, and the polarisability is by Clausius and Mossotti's relation. A single permittivity is a mean over directions, and the single index and the reflectance follow from the mean electronic permittivity. The principal indices are listed lowest first, and the birefringence is their spread.", "Tensors have x along a and y in the plane of a and b, and a Born tensor is that of the atom at its site's listed position, with a row for each direction of the field. An element's sites are numbered in the structure's order.", "The structure's stability wasn't tested in HSE06.", "The remaining notes are on the crystal's structure and ground state.", "The gap in r²SCAN is typically 20 to 30% too narrow, by our tests."], "values": {"electronic_permittivity": 3.49, "refractive_index": 1.87, "principal_refractive_indices": [1.662, 1.668, 2.218], "birefringence": 0.556, "reflectance_below_the_gap": 0.092, "electronic_polarisability_Å3_per_formula_unit": 11.4, "electronic_permittivity_tensor": [[4.92, 0, 0], [0, 2.76, 0], [0, 0, 2.78]], "born_charges_e": [{"site": "Li", "mean": 1.27, "tensor": [[1.58, 0, 0.06], [0, 1.1, 0], [0.01, 0, 1.12]]}, {"site": "Y", "mean": 4.17, "tensor": [[4.84, 0, -0.19], [0, 3.79, 0], [-0.02, 0, 3.87]]}, {"site": "C", "mean": 1.72, "tensor": [[5.02, -0.24, -0.2], [-0.9, 0.09, 0.04], [-0.58, 0.03, 0.06]]}, {"site": "N1", "mean": -2.34, "tensor": [[-4.24, 0.45, -0.4], [0.66, -1.24, -0.26], [-0.45, -0.29, -1.54]]}, {"site": "N2", "mean": -2.1, "tensor": [[-3.99, 0.66, 0.45], [0.7, -1.29, -0.25], [0.45, -0.25, -1.01]]}]}, "structure": {"cell": {"a": 9.826, "b": 7.037, "c": 6.069}, "sites": [["Li", "4c", 0, 0.0999, 0.25], ["Y", "4c", 0, 0.6398, 0.25], ["C", "8d", 0.2465, 0.1105, 0.5788], ["N", "8d", 0.1281, 0.3967, 0.0726], ["N", "8d", 0.1229, 0.1169, 0.5846]], "relaxed_in": "r²SCAN", "starting_structure": "a calculated one from the Materials Project"}, "ground_state": {"method": "r²SCAN", "program": "dft", "energy_above_hull_meV_per_atom": 15, "magnetic_order": "none"}, "notes_on_the_results": {"notes": ["The remaining notes are on the crystal's structure and ground state.", "An estimate puts this formula's other structure higher. It rests on a stored DFT result in the DFT code's r²SCAN+rVV10, shifted by a fit to the scale of the DFT code's r²SCAN. Only the shift depends on a structure that a learned potential relaxed."]}, "run_times": {"this_property": ["HSE06 single point (32 atoms, 8 k-points): 22 s on 16 vCPUs (AMD EPYC).", "HSE06 DFPT permittivity and Born charges with their ground state (32 atoms, 8 k-points, further k-points of its own for the field's response): 47 s on 16 vCPUs (AMD EPYC).", "Together these used 18 vCPU-minutes."]}}